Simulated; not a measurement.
{"formula": "GeRuS", "space_group": "Pmn2_1", "property": "lattice thermal conductivity", "of": {"temperature_K": 600}, "method": {"name": "the phonons' Boltzmann equation with three-phonon, four-phonon and isotope scattering, and wave-like tunnelling between branches, on forces from r²SCAN", "program": "The DFT code, phono3py 4.13 and FourPhonon 1.3, with our own scripts for the force constants", "known_error": "In our test of r²SCAN near 300 K on 44 crystals that are bonded in three dimensions, it lay typically 13% above single crystals' measured values and 50% above polycrystals', and one in ten was off by a factor of 2."}, "notes": ["The crystal is taken as perfectly ordered, and any mixing of its elements on one kind of site, as in a solid solution, would usually lower the conductivity, and greatly if their masses differ widely.", "The conductivity is a mean over directions, for the perfect lattice as it is at 0 K, whether or not that survives to this temperature.", "The force constants were fitted to the forces in 244 randomly displaced supercells, with Born charges found by perturbation theory with r²SCAN.", "The strongest bonds set the cubic forces' share, which says little of a loosely held atom.", "The carriers' medians are weighted by the heat that each mode carries, and that of the free path needn't be the product of the other two. These medians follow whichever modes still carry the heat, so more scattering can raise them.", "Branches are counted from the lowest at each wavevector.", "The phonons' mesh has 2,079 wavevectors, and a listed mode's share of the heat is that of all its equivalent wavevectors together. The modes nearest Γ also stand for the longer waves that the mesh misses, so their shares, and those of the lowest frequencies, depend on the mesh.", "Tunnelling between branches is in the conductivity, and is left out of the shares of the heat and of the medians.", "The grains' walls are taken to scatter every phonon. The values by axis within one grain include tunnelling.", "Wavevectors q are in the reciprocal axes of the conventional cell."], "values": {"conductivity_W_per_m_K": 9.6, "conductivity_by_axis_W_per_m_K": {"a": 12, "b": 8.8, "c": 8.3}, "isotopically_pure_conductivity_W_per_m_K": 10, "conductivity_in_100_nm_grains_W_per_m_K": 6.8, "conductivity_by_axis_within_one_100_nm_grain_W_per_m_K": {"a": 9.1, "b": 5.7, "c": 5.7}, "frequency_below_which_heat_is_carried_in_100_nm_grains_cm-1": {"50%": 108, "90%": 200}, "percent_of_heat_by_the_lowest_three_branches_in_100_nm_grains": 67, "lattice_thermal_diffusivity_mm2_per_s": 3.8, "isochoric_heat_capacity_MJ_per_m3_K": 2.52, "heat_carriers": {"median_free_path_nm": 31, "median_speed_km_per_s": 3.2, "median_lifetime_ps": 8.9, "percent_of_heat_capacity_that_carries_half_the_heat": 2.0}, "frequency_below_which_heat_is_carried_cm-1": {"50%": 92, "90%": 184}, "percent_of_heat_by_frequency_cm-1": {"0 to 25": 4, "25 to 50": 18, "50 to 75": 15, "75 to 100": 19, "100 to 125": 16, "125 to 150": 10, "150 to 175": 6, "175 to 200": 5, "200 to 225": 2, "225 to 250": 1, "over 250": 5}, "percent_of_heat_by_branch": {"1": 31, "2": 22, "3": 22, "4": 8, "5": 3, "6": 2, "7 to 18": 11}, "modes_that_carry_the_most_heat": [{"branch": 1, "at": "q = (1/21, 1/11, 1/9)", "equivalent_wavevectors": 8, "frequency_cm-1": 35, "speed_km_per_s": 3.5, "lifetime_ps": 58, "percent_of_heat": 1.8}, {"branch": 3, "at": "q = (0, 1/11, 0)", "equivalent_wavevectors": 2, "frequency_cm-1": 37, "speed_km_per_s": 6.5, "lifetime_ps": 49, "percent_of_heat": 1.7}, {"branch": 2, "at": "q = (0, 1/11, 1/9)", "equivalent_wavevectors": 4, "frequency_cm-1": 33, "speed_km_per_s": 3.9, "lifetime_ps": 64, "percent_of_heat": 1.4}, {"branch": 3, "at": "q = (1/21, 1/11, 1/9)", "equivalent_wavevectors": 8, "frequency_cm-1": 63, "speed_km_per_s": 6.2, "lifetime_ps": 13, "percent_of_heat": 1.2}, {"branch": 1, "at": "q = (1/21, 0, 0)", "equivalent_wavevectors": 2, "frequency_cm-1": 17, "speed_km_per_s": 3.1, "lifetime_ps": 170, "percent_of_heat": 1.2}, {"branch": 3, "at": "q = (1/21, 0, 1/9)", "equivalent_wavevectors": 4, "frequency_cm-1": 48, "speed_km_per_s": 6.0, "lifetime_ps": 22, "percent_of_heat": 1.1}, {"branch": 1, "at": "q = (1/21, 1/11, 0)", "equivalent_wavevectors": 4, "frequency_cm-1": 29, "speed_km_per_s": 3.6, "lifetime_ps": 54, "percent_of_heat": 1.0}, {"branch": 3, "at": "q = (0, 1/11, 1/9)", "equivalent_wavevectors": 4, "frequency_cm-1": 57, "speed_km_per_s": 6.6, "lifetime_ps": 16, "percent_of_heat": 1.0}], "heat_capacity_weighted_anharmonic_linewidth_percent_of_frequency": 1.0, "cubic_forces_at_classical_thermal_displacements_percent_of_harmonic": 17, "four_phonon_percent_of_heat_carrying_phonons_scattering": 6, "tunnelling_percent_of_conductivity": 1}, "structure": {"cell": {"a": 2.969, "b": 5.312, "c": 6.063}, "sites": [["Ge", "2a", 0, 0.0794, 0], ["Ru", "2a", 0, 0.2752, 0.3592], ["S", "2a", 0, 0.4236, 0.7373]], "relaxed_in": "r²SCAN", "starting_structure": "a calculated one from the Alexandria database"}, "ground_state": {"method": "r²SCAN", "program": "dft", "energy_above_hull_meV_per_atom": 20, "magnetic_order": "none"}, "notes_on_the_results": {"notes": ["The conductivity would be 8% higher without four-phonon scattering, and 2% lower in the relaxation-time approximation.", "Our own correction for the longest sound waves, which phono3py's mesh samples poorly, gives 8% of the conductivity.", "By the fitted force constants, the lowest optical mode at Γ is 106 cm⁻¹, moving the atoms mostly along a, with 99% of its kinetic energy on Ge; and the lowest mode of the waves that double the cell, at q = (0, 0, 1/2), is 82 cm⁻¹, moving the atoms mostly along a, with 64% of its kinetic energy on Ge and 27% on Ru. A mode can be low because its atoms are heavy, so these shares needn't show which atom is held most loosely.", "A separate calculation of its harmonic spectrum, by frozen waves, found no imaginary mode at its own wavevectors.", "The remaining notes are on the crystal's structure and ground state.", "The crystal lies 20 meV per atom above another structure of this formula, one from Alexandria in space group Pmn2_1 too but with its atoms arranged differently.", "At its size, the gap in r²SCAN is typically 20 to 40% too narrow, by our tests, and can be under half the real one."]}, "run_times": {"this_property": ["Drawing of randomly displaced supercells: 1 s on 4 vCPUs (Intel Xeon).", "r²SCAN single point, 246 runs: from 7 s (18 atoms, 18 k-points) to 46 s (24 atoms, 24 k-points) on 4 vCPUs, summing to 66 min.", "r²SCAN single point, 2 runs (30 atoms, 3×3×3 k-mesh): 14 to 15 s each on 16 vCPUs.", "r²SCAN DFPT permittivity and Born charges with their ground state (6 atoms, 240 k-points, further k-points of its own for the field's response): 13 s on 16 vCPUs (AMD EPYC).", "phono3py and FourPhonon, phonon Boltzmann transport with three-phonon scattering and randomly sampled four-phonon processes, after a fit of force constants to given forces (6 atoms, 2,079 three-phonon q-points): 4.2 min on 16 vCPUs (AMD EPYC).", "Together these used 5.7 vCPU-hours."]}}